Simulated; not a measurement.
{"property": "capture of carriers at a defect's level", "host": "monoclinic HfO₂", "formula": "HfO2", "space_group": "P2_1/c", "defect": "C on a site of O next to a vacancy of O", "symbol": "C_O–v_O", "level": "(+1/0)", "lies_on": "site 1 of O's 2 kinds (4 Hf at a mean 2.20 Å in the crystal) and site 2 of O's 2 kinds (3 Hf at a mean 2.08 Å in the crystal)", "series": ["Capture at the levels of C_O–v_O in monoclinic HfO₂", "Capture at the (+1/0) level of C_O in monoclinic HfO₂, alone and with a neighbouring defect", "Capture at the (+1/0) level of v_O in monoclinic HfO₂, alone and with a neighbouring defect"], "method": "Every value is calculated by DFT, and not measured, in our plane-wave PAW DFT code. Each is under its method's name: the screened hybrid HSE06; DD-r²SCAN, which is r²SCAN with a share of 1/ε∞ = 0.22 of unscreened exact exchange; the middle-range hybrid HISS; or plain r²SCAN, whose gap is too narrow. The cell has 144 sites, on r²SCAN's lattice, with one mean-value k-point and smooth cutoffs centred on 510 eV (HSE06 and HISS) and 540 eV (DD-r²SCAN and r²SCAN). Each charge's start came from a search of many sites, shapes and spins in r²SCAN and HSE06, on an earlier build. HSE06 relaxed those starts. To find two states that a downhill path joins, one charge's structure is then given the other charge and relaxed. Each method relaxed both states at those spins, and followed each along the line through the minima, with closed shells kept unpolarised. Lower electronic states were searched for at both minima's structures, and not at the other points. The points take a looser SCF tolerance than the default, which moved a test's energy by under 0.2 meV. Where the carrier leaves its orbital on the defect, the difference of the two curves is extended as a straight line. Levels have Kumagai and Oba's correction (Phys. Rev. B 89, 195205), and count from that method's own band edges. The ions beyond the cell are added, as a second vibration that a point charge displaces, to the relaxation energies, Huang–Rhys factors, light, barriers and cross-sections. Cross-sections follow Alkauskas, Yan and Van de Walle (Phys. Rev. B 90, 075202), on each method's anharmonic curves. All take HSE06's electron–phonon coupling with the bands within 26 meV of the edge, uncorrected for the cell's charge, and a point charge's Sommerfeld factor at HSE06's harmonic mean mass. That analysis is by our own code. There is no spin–orbit coupling, dispersion term, vibrational entropy or narrowing of the gap by vibrations.", "lab_check": {"result": "This kind missed most of the marks that were set before it was compared with measurements. Only its levels passed. The figures are HSE06's, mostly for Si, Ge and GaN, and no gate oxide or silicon nitride was checked.", "levels": "Passed in HSE06 and DD-r²SCAN, and missed in the other two. 55 of 57 were found, and missed by 0.13 eV on average (10% of the gap), and by up to 0.67. DD-r²SCAN's missed by 0.13, HISS's by 0.18 and r²SCAN's by 0.28. Differences within a host missed by 0.14 eV, which is 90% of their mean size, though those over 0.2 eV had the right sign in 93% of pairs. The only three in oxides (Ga₂O₃ and ZnO) were all about 0.4 eV too shallow (34 to 71% of their depth). HSE06's gaps of GaN and AlN are 8% too narrow, and the other hybrids' 5 to 16% too wide. Oxides' gaps may be further off.", "relaxation_energies": "Missed. 20 were too large by 0.17 eV on average (53% of the measured mean), as an offset and not a factor, and the other hybrids' were larger still. In GaN about 0.07 eV of that comes from how the measured ones are defined. Changes within a host were good to 28%, and those over 0.1 eV had the right sign in 96% of pairs. Ten phonon energies were 37% too low, largely as they leave out the ions beyond the cell.", "light": "Missed. All 16 energies were too low, by 0.45 eV on average (17%; DD-r²SCAN's missed by 12% and HISS's by 11%) and by up to 1.3 in ZnO, though changes over 0.2 eV within a host all had the right sign. Ten widths in GaN were within 11% on average, but their order was unreliable.", "cross_sections": "Missed badly. 30 of 44 got a value. The 16 that release under three times their relaxation energy were off by a median factor of 10, and by up to 10⁵. The other 14 were off by a median factor of about 6,000, and by up to 10¹⁰ or more, nearly all too low, as were all 7 at attractive centres.", "barriers": "Missed. The cross-sections' own had a value for only 11, which missed by 0.02 eV on average, or as much as their size. Of the 16 classical barriers on the curves, 8 were under 0.1 eV, and the rest were 0.12 to 2.3 eV. So a high barrier or a small cross-section here doesn't show that the real capture is slow."}, "known_error": "A random sample, of 69 levels of 25 defects, was repeated in HSE06 in a cell about twice as large, at one k-point. In gaps over 2 eV the levels moved by 0.3% of the gap on average, the relaxation energies by 1.5% of their mean and the barriers by 5% of theirs. In narrower gaps those were 1.3%, 7% and 27%, the last mostly in a few cases. Cross-sections typically moved under twofold, but at worst by over 10⁵ (in Ge). By the later, fuller set of those repeats, about one in nine distances between the minima, and one in seven Huang–Rhys factors, moved by 10% or more. Searching 26 crossings in all coordinates changed their barriers by about 20% of their mean, and lowered 5 by over 0.1 eV. In a small cell, VASP's HSE06 repeated 172 sums of the two relaxation energies to 0.3% of their mean in the wider gaps, and to 0.5% in the narrower. In one more it ended in another electronic state, and was 55% higher. A barrier that rests on an extended curve is rough. Searching 61 defects again, with three times the random moves, found a lower state at 7 of their 183 stable charges (4%).", "definitions": "Q is the mass-weighted distance along the straight line from the higher charge's minimum (x = 0) to the lower's (x = 1). A charge's relaxation energy is its energy at the other's structure above its own minimum. Its phonon energy is from the cell's curvature along Q about that minimum, and its Huang–Rhys factor counts the phonons in its relaxation. A barrier on the curves is the least classical energy at which the two states meet, with the carrier at its band's edge. Tunnelling or a crossing off the line can make a real activation energy far lower, and a repulsive centre's field adds to it. Marcus's is (released − λ)²/4λ, for the mean relaxation energy λ, where the two are within twofold. A capture is inverted if it releases more than the final charge's relaxation energy. Light's energies are vertical ones, between the level and that band's edge. They're given where they lie in the gap and both charges keep the carrier on the defect, and don't show that it glows. A width is at half height, for a Gaussian. It takes one vibration along the line for all those in the cell, and so is narrower than they would give wherever soft and stiff ones both take part. A cross-section is for direct capture by many phonons alone, into one final structure, and is the coefficient over √(3kT/m), with the density-of-states mass. It leaves out capture through excited or hydrogen-like states, other vibrations, Auger capture and light, so a real one can be far larger. The carrier is taken to be in its band, though many oxides trap holes by themselves. A host's atom between the sites, with an empty site beside it, has sometimes just swung aside by about 1 Å, with its bonds whole. A small v is a vacancy.", "notes_with_values_in_HSE06_unless_they_name_another_method": ["In this host HSE06 traps a hole with no defect, about 0.11 eV from its band's edge. So a defect binds one only by as much as its level is deeper than that.", "Some of these results are doubtful; see the notes after them."], "band_gap_eV": {"HSE06": 5.72, "DD-r²SCAN": 6.58, "HISS": 6.58, "r²SCAN": 4.59}, "level_above_valence_band_eV": {"HSE06": 2.31, "DD-r²SCAN": 2.84, "HISS": 2.97, "r²SCAN": 1.61}, "distance_between_the_minima_u½Å": {"HSE06": 3.02, "DD-r²SCAN": 3.04, "HISS": 3.05, "r²SCAN": 2.94}, "longest_move_of_an_atom_Å": {"HSE06": 0.12, "DD-r²SCAN": 0.11, "HISS": 0.11, "r²SCAN": 0.11}, "part_of_each_relaxation_energy_from_ions_beyond_the_cell_eV": 0.28, "states": [{"charge": 1, "net_spin_μB": 1, "structure_in_HSE06": "One C lies 0.45 Å from a 4-fold site of O, with 4 Hf at 2.12 to 2.36 Å and 2 O at 2.59 to 2.65 Å. A 3-fold site of O is empty, 2.09 Å from the C.", "relaxation_energy_eV": {"HSE06": 1.0, "DD-r²SCAN": 1.04, "HISS": 1.08, "r²SCAN": 0.93}, "phonon_energy_meV": {"HSE06": 25, "DD-r²SCAN": 26, "HISS": 26, "r²SCAN": 25}, "Huang_Rhys_factor": {"HSE06": 32.0, "DD-r²SCAN": 33.0, "HISS": 34.0, "r²SCAN": 29.0}}, {"charge": 0, "net_spin_μB": 0, "structure_in_HSE06": "One C lies 0.38 Å from a 4-fold site of O, with 4 Hf at 2.08 to 2.24 Å and 1 O at 2.69 Å. A 3-fold site of O is empty, 2.16 Å from the C.", "relaxation_energy_eV": {"HSE06": 1.06, "DD-r²SCAN": 1.09, "HISS": 1.13, "r²SCAN": 0.99}, "phonon_energy_meV": {"HSE06": 27, "DD-r²SCAN": 28, "HISS": 28, "r²SCAN": 27}, "Huang_Rhys_factor": {"HSE06": 32.0, "DD-r²SCAN": 32.0, "HISS": 33.0, "r²SCAN": 30.0}}], "electron_capture": {"reaction": "C_O–v_O(+1) + e⁻ → C_O–v_O(0)", "centre": "attractive", "energy_released_eV": {"HSE06": 3.41, "DD-r²SCAN": 3.74, "HISS": 3.61, "r²SCAN": 2.98}, "Marcus's_barrier_eV": {"HSE06": 1.37, "DD-r²SCAN": 1.68, "HISS": 1.41, "r²SCAN": 1.06}, "emitted_light_eV": {"HSE06": 2.35, "DD-r²SCAN": 2.65, "HISS": 2.48, "r²SCAN": 1.98}, "its_width_at_0_K_eV": {"HSE06": 0.49, "DD-r²SCAN": 0.5, "HISS": 0.51, "r²SCAN": 0.48}, "absorbed_light_that_frees_the_carrier_eV": {"HSE06": 4.42, "DD-r²SCAN": 4.78, "HISS": 4.69, "r²SCAN": 3.9}, "doubts_on_the_cross_section": "In HSE06 the capture releases over three times its relaxation energy, where one vibration gives far too little, and other routes usually take over. An attractive centre often captures much faster through its hydrogen-like states.", "direct_multiphonon_cross_section_at_300_K_cm²": {"HSE06": "under 1e-24", "DD-r²SCAN": "under 1e-24", "HISS": "under 1e-24", "r²SCAN": 7.1e-24}, "in_HSE06": {"coupling_eV_per_u½Å": 0.0066, "coupling_taken_at": "C_O–v_O(0)", "Sommerfeld_factor_at_300_K": 10.0}}, "hole_capture": {"reaction": "C_O–v_O(0) + h⁺ → C_O–v_O(+1)", "centre": "neutral", "energy_released_eV": {"HSE06": 2.31, "DD-r²SCAN": 2.84, "HISS": 2.97, "r²SCAN": 1.61}, "barrier_rests_on_an_extended_curve_in": "HSE06, DD-r²SCAN and HISS", "Marcus's_barrier_eV": {"HSE06": 0.39, "DD-r²SCAN": 0.74, "HISS": 0.79, "r²SCAN": 0.11}, "emitted_light_eV": {"HSE06": 1.3, "DD-r²SCAN": 1.8, "HISS": 1.89, "r²SCAN": 0.68}, "its_width_at_0_K_eV": {"HSE06": 0.48, "DD-r²SCAN": 0.48, "HISS": 0.49, "r²SCAN": 0.46}, "absorbed_light_that_frees_the_carrier_eV": {"HSE06": 3.37, "DD-r²SCAN": 3.93, "HISS": 4.1, "r²SCAN": 2.6}, "direct_multiphonon_cross_section_at_300_K_cm²": {"HSE06": 5.9e-21, "DD-r²SCAN": 2.1e-24, "HISS": "under 1e-24", "r²SCAN": 1e-17}, "in_HSE06": {"coupling_eV_per_u½Å": 0.003, "coupling_taken_at": "C_O–v_O(+1)", "Sommerfeld_factor_at_300_K": 1.0, "coefficient_at_300_K_cm³_per_s": 3.9e-14, "cross_section_cm²": {"150 K": 1.2e-21, "450 K": 3e-20}, "its_activation_energy_near_300_K_eV": 0.09}}, "agreement_between_methods": {"the_level_lies": {"in the gap's lower half": "HSE06, DD-r²SCAN, HISS and r²SCAN"}, "the_lower_barrier_on_the_curves_is": {"the hole's": "HSE06, DD-r²SCAN, HISS and r²SCAN"}, "the_electron's_capture_is": {"inverted": "HSE06, DD-r²SCAN, HISS and r²SCAN"}, "the_hole's_capture_is": {"inverted": "HSE06, DD-r²SCAN, HISS and r²SCAN"}, "range_of_λ_among_the_hybrids_as_percent_of_its_mean": 7}, "atoms_in_HSE06": {"orbital_that_takes_the_carrier": "By Löwdin's projections at x = 0.5 and one k-point, which can make like atoms differ, it has 53% on C1 (mostly p), 7% on Hf4 (mostly d), 6% on Hf2 (mostly d), 6% on Hf1 (mostly d) and 5% on Hf5 (mostly d), and 1% on the half of the atoms that is furthest from the defect.", "bonds_and_near_distances_that_change_most_Å_from_+1_to_0": ["Hf4–C1 2.335 → 2.199", "Hf1–Hf2 3.879 → 3.746", "Hf5–C1 2.364 → 2.244", "Hf4–O8 2.074 → 2.184", "Hf5–O9 2.157 → 2.242", "Hf7–O2 2.222 → 2.167", "Hf6–O4 2.237 → 2.185"], "shortest_distances_between_a_vacancy's_neighbours_Å": ["Hf–Hf 3.61 → 3.61 (3.31 in the perfect crystal)", "Hf–Hf 3.88 → 3.75 (3.41 in the perfect crystal)", "Hf–Hf 4.32 → 4.31 (3.91 in the perfect crystal)"], "columns": "atom | place at x = 0, in Å from the defect's middle | move to x = 1, in Å | moments at x = 0 and 1, in μB | Bader charges likewise", "nearest_atoms": ["C1 | 0.94 0.22 0.40 | 0.07 0.01 0.00 | 0.54 0.00 | -1.68 -2.05", "Hf1 | -0.24 -0.94 1.73 | 0.07 0.03 -0.06 | 0.04 0.00 | 2.61 2.57", "Hf2 | 0.34 1.45 -1.28 | 0.02 0.00 0.08 | 0.06 0.00 | 2.62 2.58", "Hf3 | -2.86 -1.39 -0.71 | 0.01 0.00 0.00 | 0.00 0.00 | 2.72 2.71", "Hf4 | 2.40 -1.25 -0.68 | -0.08 0.04 0.06 | 0.09 0.00 | 2.72 2.68", "Hf5 | 1.98 1.70 1.92 | -0.05 -0.02 -0.07 | 0.06 0.00 | 2.71 2.67", "O1 | -1.93 -1.89 1.08 | 0.02 0.01 -0.01 | 0.00 0.00 | -1.38 -1.39", "O2 | 0.91 2.81 0.28 | 0.00 0.11 -0.03 | 0.06 0.00 | -1.39 -1.40", "O3 | -0.60 0.49 -2.87 | 0.00 -0.01 0.05 | 0.01 0.00 | -1.38 -1.38", "O5 | -1.47 -2.67 -1.42 | 0.00 -0.01 0.00 | 0.00 0.00 | -1.37 -1.37", "O6 | -1.52 2.27 -1.32 | 0.00 -0.01 0.03 | 0.00 0.00 | -1.37 -1.38", "Hf6 | 2.04 -3.46 1.94 | -0.01 -0.02 0.00 | 0.00 0.00 | 2.78 2.77", "Hf7 | -0.20 4.30 1.49 | 0.01 0.01 -0.01 | 0.00 0.00 | 2.78 2.77"]}, "curves_in_HSE06": {"columns": "x | Q in u½Å | the cell's energy in eV above its own minimum, of C_O–v_O(+1) | of C_O–v_O(0). Brackets mark a point that the curve leaves out, as one charge's electrons are changing their state there or before it, and a dash one that wasn't obtained.", "points": ["-1.94 | -5.85 | 2.600 | 5.973", "-1.42 | -4.28 | 1.399 | 4.182", "-0.92 | -2.79 | 0.598 | 2.726", "-0.44 | -1.34 | 0.138 | 1.576", "0.00 | 0.00 | 0.000 | 0.776", "0.25 | 0.76 | 0.045 | 0.443", "0.50 | 1.51 | 0.179 | 0.200", "0.75 | 2.27 | 0.404 | 0.051", "1.00 | 3.02 | 0.720 | 0.000", "1.42 | 4.28 | 1.440 | 0.147", "1.84 | 5.56 | (2.388) | 0.610", "2.26 | 6.83 | – | 1.410", "2.69 | 8.13 | – | 2.612"]}, "host_crystal": {"primitive_cell_Å": ["5.1136 0.0000 -0.0068", "0.0000 5.1816 0.0000", "-0.8647 0.0000 5.2237"], "supercell_matrix": [[-1, 2, -1], [1, 2, 1], [2, -1, -1]], "nearest_image_Å": 12.4, "means_over_directions_in_r²SCAN": {"optical_permittivity": 4.55, "static_permittivity": 17.6, "mean_longitudinal_optical_phonon_meV": 83}, "masses_of_one_band_and_valley_in_HSE06": {"electron": {"density_of_states": 1.6, "harmonic_mean": 1.3}, "hole": {"density_of_states": 3.1, "harmonic_mean": 2.7}}}, "notes_on_the_results": {"notes_with_values_in_HSE06_unless_they_name_another_method": ["C_O–v_O(+1) is never the lowest charge (a negative U), by at least 0.19 eV: +4 and 0 are equal at 2.49 eV from the valence band's edge."]}, "run_times": ["HSE06 relaxation and search for lower electronic states in our DFT code, 3 runs (143 atoms): 29 to 32 s each on one H100.", "HSE06 in our DFT code: both charges' relaxations, the points of both curves, and the searches for lower electronic states (143 atoms): 250 s on one H100.", "HSE06 relaxation of the perfect supercell, and band edges in the primitive cell, in our DFT code (144 atoms): 19 s on one H200.", "HSE06 electron–phonon couplings with the band edges in our DFT code (143 atoms): 160 s on one H100.", "DD-r²SCAN in our DFT code: both charges' relaxations, the points of both curves, and the searches for lower electronic states (143 atoms): 307 s on one H100.", "DD-r²SCAN relaxation of the perfect supercell, and band edges in the primitive cell, in our DFT code (144 atoms): 17 s on one H200.", "HISS in our DFT code: both charges' relaxations, the points of both curves, and the searches for lower electronic states (143 atoms): 310 s on one H100.", "HISS relaxation of the perfect supercell, and band edges in the primitive cell, in our DFT code (144 atoms): 49 s on one H200.", "r²SCAN in our DFT code: both charges' relaxations, the points of both curves, and the searches for lower electronic states (143 atoms): 1,299 s on 32 vCPUs (AMD EPYC 9755).", "r²SCAN relaxation of the perfect supercell, and band edges in the primitive cell, in our DFT code (144 atoms): 20 s on 32 vCPUs (AMD EPYC)."]}